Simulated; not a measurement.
{"formula": "Na4B2O5", "space_group": "C2/c", "property": "refractive index and optical absorption", "method": {"name": "r²SCAN by independent particles, moved to HSE06's gap, without excitons, local fields, phonons or spin–orbit coupling", "program": "dft", "known_error": "In our tests on 54 crystals with direct gaps over 1.2 eV, it missed the refractive index measured below the gap by 3% on average, while Abbe numbers were about a quarter too high, and absorption near the edge was often only half the measured."}, "notes": ["The remaining notes are on the crystal's structure and ground state.", "The gap in r²SCAN is typically 20 to 30% too narrow, by our tests."], "structure": {"cell": {"a": 10.605, "b": 7.965, "c": 6.213, "beta": 110.46}, "sites": [["Na", "8f", 0.133, 0.0368, 0.4226], ["Na", "8f", 0.1417, 0.3267, 0.7734], ["B", "8f", 0.0914, 0.3377, 0.1669], ["O", "4e", 0, 0.4279, 0.25], ["O", "8f", 0.0452, 0.197, 0.0397], ["O", "8f", 0.2167, 0.4021, 0.2152]], "relaxed_in": "r²SCAN", "starting_structure": "a measured one from the Crystallography Open Database"}, "values": {"refractive_index_at_long_wavelengths": 1.53, "electronic_permittivity": 2.33, "refractive_index_at_589_nm": 1.54, "refractive_index_at_589_nm_by_polarisation": {"nearly perpendicular to the ab plane": 1.52, "along b": 1.54, "at 4° from a": 1.56}, "birefringence_at_long_wavelengths": 0.037, "birefringence_at_589_nm": 0.038, "abbe_number": 63, "onset_of_direct_absorption_at_1_per_μm_eV": 6.35, "onset_above_band_gap_eV": 0.68, "onset_of_direct_absorption_at_10_per_μm_eV": 7.54, "direct_absorption_at_589_nm_per_μm": 0, "efficiency_of_an_ideal_solar_cell_0.5_μm_thick_by_direct_absorption_percent": 0.0}, "ground_state": {"method": "r²SCAN", "program": "dft", "energy_above_hull_meV_per_atom": 0, "magnetic_order": "none"}, "notes_on_the_results": {"notes": ["Every transition is moved up by 1.13 eV, which makes the least direct gap 5.70 eV, as in HSE06. The band gap in HSE06 is 5.67 eV, and without phonons nothing is absorbed between the two.", "The transition across r²SCAN's least direct gap, at Γ, is forbidden or nearly so: its Kane energy 2|p|²/m is under 0.01 eV. The first transition at that point whose mean Kane energy is 1 eV or more lies 2.58 eV higher.", "Direct absorption that is under 1 per μm, but can still matter in a thick piece, begins at the least direct gap of 5.70 eV.", "Some polarisation reaches 1 per μm at 6.17 eV, and at 6.62 eV all of them do, a spread of 0.45 eV. The first polarisation lies at 34° from a and the last at 35° from c, 41° apart.", "Up to 13 eV, the mean ε₂, smoothed, has a peak of 3.2 at 10.0 eV.", "The onsets share the error of HSE06's gap. In our tests on crystals other than halides to which it gave 4 to 6 eV, HSE06 missed 14 measured band gaps by 0.4 eV on average, nearly always too narrow, and 28 edges of absorption by as much, either way."]}, "run_times": {"this_property": ["HSE06 single point with band energies (22 atoms, 3×3×3 k-mesh, bands at 6 k-points): 20 s on 16 vCPUs (AMD EPYC).", "r²SCAN single point with independent-particle optics, 2 runs (22 atoms, 75 k-points): 13 s (1 k-point for the optics, 38 empty bands) and 3.1 min (58 empty bands) on 4 vCPUs (AMD EPYC).", "Together these used 19 vCPU-minutes."]}}